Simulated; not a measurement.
{"fragment": "CHNC(CH3)NC", "formula": "C4H4N2", "face": "Ni(111)", "about": "Part of a network of reactions for the thermal atomic layer deposition of Ni on itself. The slab was cut from the crystal at rev-vdW-DF2's lattice (a = 3.497 Å), and is 6.1 Å thick, with its lowest 50% of atoms held. It's a magnet in rev-vdW-DF2, with up to 0.7 μB on an atom, and the learned potentials that proposed its structures take no spin. In rev-vdW-DF2's tests of this slab with Cl, CO and an adatom, a finer k-mesh than the energies' moved an energy of adsorption by up to 0.01 eV (0.8%), a wider cell (where the site was the same) by 0.007 eV (0.4%), and more held layers by 0.01 eV (0.6%), where the percentages are of those energies' mean size. r²SCAN+rVV10 makes the clean slab a stronger magnet than rev-vdW-DF2 does (0.81 μB an atom against 0.65), and can stand apart on it: counted from CH₄ and H₂, it puts a C atom 0.48 eV higher, against at most 0.13 on the pure metals without spin.", "method": "Plane-wave PAW DFT. rev-vdW-DF2 made the structures and vibrations, from starts that learned potentials proposed, and r²SCAN+rVV10, optB88-vdW and RPBE are single points on those structures. optB88-vdW is close kin to rev-vdW-DF2, so their agreement shows little, and RPBE has no dispersion, so it binds large fragments too weakly. A star marks what is adsorbed. Each fragment is alone in its cell on a clean face, where a film that grows is crowded and rough. Energies are electronic, with no zero-point energy unless they say so. The slab is Ni64, with its lowest 32 atoms held, in a cell of 0.85 nm² by 25 Å, with a dipole correction. Its k-mesh is 2×2 shifted for structures and 3×3 shifted for energies, which are extrapolated from a Gaussian smearing of 0.2 eV. Each energy had a search for lower electronic states. rev-vdW-DF2's also tested for a magnet, and the other methods have spin only where it found one. Free molecules and solids were relaxed in rev-vdW-DF2 too, in cells and meshes of their own, and each method has one cutoff for them and the slab. Atoms count as bonded within 1.22 times the sum of their covalent radii plus 0.1 Å, and hollows of different stacking aren't told apart. Wavenumbers are with the slab held still, so by the reduced mass the stretch of a bond to one of its atoms is too low, by up to about half where that atom is much the lighter.", "search": "The learned potential PET-MAD relaxed 112 starts, which were made by docking it at random sites. It then tried 96 changes to the lowest. Another learned potential relaxed 144 more starts. DFT relaxed 5 of the proposed structures.", "known_errors": ["Against 9 binding energies of H, O and small molecules on Ru, Rh and Ir, derived from measurements, the mean absolute error was 0.33 eV (29% of the mean size) in rev-vdW-DF2, 0.49 (43%) in r²SCAN+rVV10, 0.33 (29%) in optB88-vdW and 0.29 (25%) in RPBE. In rev-vdW-DF2, all of them were too strong. RPBE's error is mostly that of NH₃ and two alkanes, which it binds too weakly or not at all. In rev-vdW-DF2, 7 differences between them of over 0.2 eV (0.61 on average) were 25% off, and 100% had the right sign. So rev-vdW-DF2 missed our pass mark (0.2 eV and 25%, with differences under 50% off and 85% right in sign). Trends between faces are barely tested. No measured case had a halogen, a precursor or a large ligand, or was on Mo or a compound.", "A random 75 early fragments were searched again, about three times as hard and from another seed. In rev-vdW-DF2 that found a state over 0.1 eV lower (3% of a mean formation energy) in 6 of them, by at most 0.8 eV. The larger ones among them had had about 50 to 65 starts on PET-MAD, where later ones have 112."], "first_starts_that_became_something_else_on_PET-MAD": {"CNC(CH3)NC* + H*": 17, "cyclo[C(CH3)NCCHN]*": 2}, "formation_energy_eV": {"reaction": "4 CH4(g) + 2 NH3(g) → CHNC(CH3)NC* + 9 H2(g)", "rev-vdW-DF2": 5.11, "r²SCAN+rVV10": 5.99, "optB88-vdW": 5.09, "RPBE": 7.07, "range": "1.98 eV, 34% of their mean size (0.90 eV without RPBE)", "signs": "agree"}, "in_rev-vdW-DF2": {"bonded": "C to 3 Ni; N to 1 Ni; C to 2 Ni", "bonds_to_the_slab_Å": {"C1–Ni(s)": [1.85, 1.85, 2.01], "N8–Ni(s)": [1.88], "C9–Ni(s)": [1.94, 1.94]}, "own_bonds_Å": {"C1–N2": 1.31, "N2–C3": 1.33, "C3–C4": 1.49, "C3–N8": 1.36, "N8–C9": 1.35}, "bader_charge_e": -0.74, "bader_charges_e": {"C1": 0.2, "N2": -1.17, "C3": 0.99, "C4": 0.04, "N8": -1.16, "C9": 0.2}, "work_function_eV": {"clean": 5.33, "with_it": 4.44}, "d_band_centre_of_the_bonded_atoms_when_clean_eV": -1.46, "moment_of_the_cell_μB": {"clean": 41.45, "with_it": 38.89}, "largest_move_of_a_slab_atom_Å": 0.1, "wavenumbers_cm-1": "75 95 123 201 244 250 322 328 391 468 508 568 609 663 689 834 968 1009 1156 1204 1241 1338 1366 1419 1426 1444 2944 2964 2990 3064", "poses_and_their_eV_above_it_on_the_structures_mesh": [["C to 3 Ni; N to 1 Ni; C to 2 Ni", 0.0], ["C to 3 Ni; N to 2 Ni; C to 2 Ni", 0.04], ["C to 3 Ni (×2); H to 1 Ni", 0.17]], "structure_Å": "C1 0.00 0.00 1.32; N2 0.00 -0.32 2.59; C3 0.00 -1.63 2.86; C4 0.00 -2.17 4.25; H5 -0.90 -2.79 4.42; H6 0.88 -2.81 4.42; H7 0.01 -1.35 4.97; N8 0.01 -2.44 1.78; C9 0.00 -3.78 1.58; H10 0.00 -4.45 2.44; Ni(s) 0.00 -1.60 0.09; Ni(s) -1.25 0.56 0.08; Ni(s) 1.26 0.56 0.09; Ni(s) -1.24 -3.82 0.08; Ni(s) 1.24 -3.82 0.09"}, "run_times": ["a search for a fragment's poses with the learned potential PET-MAD (74 atoms): 743 s on 16 vCPUs (Intel Xeon).", "relaxations with a learned potential, and not DFT (74 atoms): 18 s on one shared H100.", "rev-vdW-DF2 relaxation of a slab, 6 runs (64 to 74 atoms): 78 to 1,231 s each on 16 vCPUs (AMD EPYC, Intel Xeon).", "rev-vdW-DF2 single point on a slab, with a search for lower electronic states, 4 runs (64 to 74 atoms): 123 to 593 s each on 16 vCPUs (AMD EPYC, Intel Xeon).", "r²SCAN+rVV10 single point on a slab, with a search for lower electronic states, 2 runs (64 to 74 atoms): 615 to 859 s each on 16 vCPUs (AMD EPYC, Intel Xeon).", "optB88-vdW single point on a slab, with a search for lower electronic states, 2 runs (64 to 74 atoms): 145 to 463 s each on 16 vCPUs (AMD EPYC, Intel Xeon).", "RPBE single point on a slab, with a search for lower electronic states, 2 runs (64 to 74 atoms): 187 to 247 s each on 16 vCPUs (Intel Xeon).", "rev-vdW-DF2 force constants of an adsorbate by finite differences in the DFT code, 2 runs (74 atoms): 708 to 1,186 s each on 16 vCPUs (AMD EPYC, Intel Xeon)."]}